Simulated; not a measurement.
{"material": "Cu₂WS₄ on HfNBr", "family": "stacked monolayers of unlike semiconductors", "design": {"first": "HfNBr", "second": "Cu2WS4"}, "what": "The band offsets of one monolayer on another. The barrier for an electron is the second sheet's conduction edge less the first's, and for a hole the first's valence edge less the second's. Where a sheet's two faces are of different elements, the one named last faces the other sheet. A polar sheet's free structure may be given either way up. No sheet's stability was tested. Structures are Cartesian, in Å.", "method": "The programs are VASP 6.6.1 (our patched build r9) and our DFT code, both without spin polarisation. Each free sheet is relaxed in r²SCAN+rVV10 in VASP, within its structure type, after a rough relaxation in PBEsol. Its band edges against the vacuum are from HSE06 in VASP, plus a shift by spin–orbit coupling. Its r²SCAN edges, which are given for comparison, are also VASP's, without the coupling. For HfNBr, the spin–orbit shift is from r²SCAN in VASP. For Cu₂WS₄, the spin–orbit shift is from r²SCAN in VASP. A slightly strained common cell gives the spacing, the binding and the dipole that joining makes, which is added to the offsets. The stack is relaxed in r²SCAN+rVV10 in VASP, with no dipole correction, and then in our DFT code, with a dipole correction, to forces of 0.03 eV/Å. Its binding and dipole are from single points in r²SCAN+rVV10 in our DFT code, with a dipole correction and without spin–orbit coupling. The common cell stands for a twisted or incommensurate stack, on which the spacing and binding depend. The sheets' mixing of states and screening of each other are left out, as are excitons, and an alloy is one ordered cell. The check against measurements used only VASP, with spin–orbit shifts from r²SCAN, so the steps in our DFT code are untested against measurement.", "check_against_measurements": {"summary": "No barrier for electrons was scored against a measurement in this family. Five between dichalcogenides of Mo, W or Pt were missed by 0.07 eV on average (Baranowski 2017, Li 2021, Catanzaro 2023, Zhao 2024, Zhang 2025). The one that was found for another sheet, from MoS₂ into BN, is converted from two measurements for holes that disagree (Xing 2020, Huberich 2026), and the calculation is 1.3 eV under their mean. The barrier for holes failed its check, mostly through doubtful measurements that it missed by up to 2.8 eV, as from WSe₂ into SnS₂ (Zribi 2019). It was 0.4 to 0.5 eV too small into BN from three dichalcogenides (Ulstrup 2019, Sushko 2020, Magorrian 2022), and 0.4 too large from MoSe₂ into PbI₂ (Xiao 2020). From WS₂ into GaS it is 0.97 eV, against 0.58 for stoichiometric GaS and 0.92 for a sulphur-poor film (Lu 2021). The least change below is a guess from those misses. No binding energy was checked.", "properties": {"barrier for electrons": {"bar": "unchecked", "least_change_taken_as_resolved": "0.6 eV"}}, "failed": {"barrier for holes": "an error in a change of 1.12 eV, against a bar of 0.35 and 1.07 for predicting no change, mostly through three doubtful measurements among nine"}}, "caution": "Some of these results are doubtful; see the notes after them.", "first": {"name": "HfNBr", "formula": "HfNBr", "structure_type": "like β-ZrNCl", "edges_against_the_facing_vacuum_eV": {"r2SCAN": {"valence": -6.532, "conduction": -4.19}, "HSE06": {"valence": -6.974, "conduction": -3.95}, "HSE06_with_spin_orbit_shift": {"valence": -6.949, "conduction": -3.977}}, "edges_in_this_cell's_zone": ["0.17 Å⁻¹ from Γ", "K"], "gap_eV": 2.972, "least_direct_gap_eV": 3.448, "vacuum_rise_from_far_to_facing_side_eV": 0.0, "before_relaxing": {"symbols": ["Br", "Hf", "N", "N", "Hf", "Br"], "cell": [[3.62, 0.0, 0.0], [-1.81, 3.135012, 0.0], [0.0, 0.0, 20.620879]], "positions": [[1.81, 1.045004, 7.0], [0.0, 0.0, 9.010439], [-0.0, 2.090008, 9.460439], [0.0, 0.0, 11.160439], [-0.0, 2.090008, 11.610439], [1.81, 1.045004, 13.620879]]}, "relaxed": {"symbols": ["Br", "Hf", "N", "N", "Hf", "Br"], "cell": [[3.603052, 0.0, 0.0], [-1.801526, 3.120334, 0.0], [0.0, 0.0, 20.526347]], "positions": [[1.801526, 1.040111, 7.0], [0.0, -0.0, 8.972012], [0.0, 2.080223, 9.402258], [0.0, -0.0, 11.124088], [0.0, 2.080223, 11.554334], [1.801526, 1.040111, 13.526347]]}}, "second": {"name": "Cu2WS4", "formula": "Cu2WS4", "structure_type": "tetrahedra that share edges", "edges_against_the_facing_vacuum_eV": {"r2SCAN": {"valence": -5.864, "conduction": -4.085}, "HSE06": {"valence": -6.38, "conduction": -3.859}, "HSE06_with_spin_orbit_shift": {"valence": -6.376, "conduction": -3.891}}, "edges_in_this_cell's_zone": ["0.82 Å⁻¹ from Γ", "0.06 Å⁻¹ from Γ"], "gap_eV": 2.485, "least_direct_gap_eV": 2.894, "vacuum_rise_from_far_to_facing_side_eV": 0.0, "before_relaxing": {"symbols": ["Cu", "S", "S", "W", "S", "S", "Cu"], "cell": [[5.444, 0.0, 0.0], [0.0, 5.444, 0.0], [0.0, 0.0, 16.394408]], "positions": [[2.722, 0.0, 8.197204], [1.296216, 1.296216, 7.0], [4.147784, 1.296216, 9.394408], [0.0, 0.0, 8.197204], [1.296216, 4.147784, 9.394408], [4.147784, 4.147784, 7.0], [0.0, 2.722, 8.197204]]}, "relaxed": {"symbols": ["Cu", "S", "S", "W", "S", "S", "Cu"], "cell": [[5.394878, 0.0, 0.0], [0.0, 5.394878, 0.0], [0.0, 0.0, 16.58232]], "positions": [[2.697439, 0.0, 8.29116], [1.288428, 1.288428, 7.0], [4.10645, 1.288428, 9.58232], [0.0, 0.0, 8.29116], [1.288428, 4.10645, 9.58232], [4.10645, 4.10645, 7.0], [0.0, 2.697439, 8.29116]]}}, "alignment": "type II, with electrons in HfNBr and holes in Cu₂WS₄, 2.34 eV apart", "barriers_from_first_into_second_eV": {"electron": 0.145, "hole": -0.632}, "stack": {"principal_strains": [[0.0298, 0.0094], [-0.0092, -0.0274]], "spacing_A": 3.295, "rigid_binding_meV_per_A2": 12.36, "rise_of_second_sheet_by_the_dipole_eV": 0.059, "before_relaxing": {"symbols": ["Br", "Hf", "N", "N", "Hf", "Br", "Br", "Hf", "N", "N", "Hf", "Br", "Br", "Hf", "N", "N", "Hf", "Br", "Br", "Hf", "N", "N", "Hf", "Br", "Br", "Hf", "N", "N", "Hf", "Br", "Br", "Hf", "N", "N", "Hf", "Br", "Br", "Hf", "N", "N", "Hf", "Br", "Br", "Hf", "N", "N", "Hf", "Br", "Br", "Hf", "N", "N", "Hf", "Br", "Br", "Hf", "N", "N", "Hf", "Br", "Br", "Hf", "N", "N", "Hf", "Br", "Br", "Hf", "N", "N", "Hf", "Br", "Cu", "S", "S", "W", "S", "S", "Cu", "Cu", "S", "S", "W", "S", "S", "Cu", "Cu", "S", "S", "W", "S", "S", "Cu", "Cu", "S", "S", "W", "S", "S", "Cu", "Cu", "S", "S", "W", "S", "S", "Cu"], "cell": [[7.420827, 0.0, 0.0], [-3.710412, 18.898709, 0.0], [0.0, 0.0, 26.483667]], "positions": [[-1.855206, 13.649068, 7.0], [-1.855205, 15.748924, 8.972012], [1e-06, 14.698996, 9.402258], [-1.855205, 15.748924, 11.124088], [1e-06, 14.698996, 11.554334], [-1.855206, 13.649068, 13.526347], [1.855207, 13.649068, 7.0], [1.855208, 15.748924, 8.972012], [3.710415, 14.698996, 9.402258], [1.855208, 15.748924, 11.124088], [3.710415, 14.698996, 11.554334], [1.855207, 13.649068, 13.526347], [0.0, 10.499283, 7.0], [1e-06, 12.599139, 8.972012], [1.855208, 11.549211, 9.402258], [1e-06, 12.599139, 11.124088], [1.855208, 11.549211, 11.554334], [0.0, 10.499283, 13.526347], [3.710414, 10.499283, 7.0], [3.710414, 12.599139, 8.972012], [-1.855206, 11.549211, 9.402258], [3.710414, 12.599139, 11.124088], [-1.855206, 11.549211, 11.554334], [3.710414, 10.499283, 13.526347], [5.56562, 7.349498, 7.0], [-1.855206, 9.449354, 8.972012], [1e-06, 8.399426, 9.402258], [-1.855206, 9.449354, 11.124088], [1e-06, 8.399426, 11.554334], [5.56562, 7.349498, 13.526347], [1.855207, 7.349498, 7.0], [1.855207, 9.449354, 8.972012], [3.710414, 8.399426, 9.402258], [1.855207, 9.449354, 11.124088], [3.710414, 8.399426, 11.554334], [1.855207, 7.349498, 13.526347], [0.0, 4.199713, 7.0], [0.0, 6.29957, 8.972012], [1.855207, 5.249641, 9.402258], [0.0, 6.29957, 11.124088], [1.855207, 5.249641, 11.554334], [0.0, 4.199713, 13.526347], [3.710413, 4.199713, 7.0], [3.710414, 6.29957, 8.972012], [5.565621, 5.249641, 9.402258], [3.710414, 6.29957, 11.124088], [5.565621, 5.249641, 11.554334], [3.710413, 4.199713, 13.526347], [1.855206, 1.049928, 7.0], [1.855207, 3.149785, 8.972012], [3.710414, 2.099856, 9.402258], [1.855207, 3.149785, 11.124088], [3.710414, 2.099856, 11.554334], [1.855206, 1.049928, 13.526347], [5.56562, 1.049928, 7.0], [5.56562, 3.149785, 8.972012], [0.0, 2.099856, 9.402258], [5.56562, 3.149785, 11.124088], [0.0, 2.099856, 11.554334], [5.56562, 1.049928, 13.526347], [3.710414, 16.798852, 7.0], [0.0, 0.0, 8.972012], [-1.855205, 17.84878, 9.402258], [0.0, 0.0, 11.124088], [-1.855205, 17.84878, 11.554334], [3.710414, 16.798852, 13.526347], [1e-06, 16.798852, 7.0], [3.710413, 0.0, 8.972012], [1.855208, 17.84878, 9.402258], [3.710413, 0.0, 11.124088], [1.855208, 17.84878, 11.554334], [1e-06, 16.798852, 13.526347], [-1.545206, 13.399096, 18.192507], [0.310001, 13.483579, 19.483667], [-1.628139, 11.509225, 16.901347], [0.310001, 15.288967, 18.192507], [2.24814, 11.509225, 16.901347], [0.310001, 9.534872, 19.483667], [2.165208, 13.399096, 18.192507], [2.165207, 9.619354, 18.192507], [4.020414, 9.703837, 19.483667], [2.082274, 7.729484, 16.901347], [4.020414, 11.509225, 18.192507], [5.958553, 7.729484, 16.901347], [4.020414, 5.75513, 19.483667], [-1.545206, 9.619354, 18.192507], [5.87562, 5.839613, 18.192507], [0.31, 5.924095, 19.483667], [5.792687, 3.949742, 16.901347], [0.310001, 7.729484, 18.192507], [2.24814, 3.949742, 16.901347], [0.31, 1.975388, 19.483667], [2.165207, 5.839613, 18.192507], [2.165207, 2.059871, 18.192507], [4.020414, 2.144353, 19.483667], [2.082274, 0.17, 16.901347], [4.020414, 3.949742, 18.192507], [5.958553, 0.17, 16.901347], [0.310001, 17.094355, 19.483667], [5.87562, 2.059871, 18.192507], [2.165208, 17.178838, 18.192507], [4.020415, 17.26332, 19.483667], [2.082275, 15.288967, 16.901347], [0.31, 0.17, 18.192507], [-1.462273, 15.288967, 16.901347], [4.020414, 13.314614, 19.483667], [-1.545205, 17.178838, 18.192507]]}, "relaxed": {"symbols": ["Br", "Hf", "N", "N", "Hf", "Br", "Br", "Hf", "N", "N", "Hf", "Br", "Br", "Hf", "N", "N", "Hf", "Br", "Br", "Hf", "N", "N", "Hf", "Br", "Br", "Hf", "N", "N", "Hf", "Br", "Br", "Hf", "N", "N", "Hf", "Br", "Br", "Hf", "N", "N", "Hf", "Br", "Br", "Hf", "N", "N", "Hf", "Br", "Br", "Hf", "N", "N", "Hf", "Br", "Br", "Hf", "N", "N", "Hf", "Br", "Br", "Hf", "N", "N", "Hf", "Br", "Br", "Hf", "N", "N", "Hf", "Br", "Cu", "S", "S", "W", "S", "S", "Cu", "Cu", "S", "S", "W", "S", "S", "Cu", "Cu", "S", "S", "W", "S", "S", "Cu", "Cu", "S", "S", "W", "S", "S", "Cu", "Cu", "S", "S", "W", "S", "S", "Cu"], "cell": [[7.420827, 0.0, 0.0], [-3.710412, 18.898709, 0.0], [0.0, 0.0, 26.474809]], "positions": [[-1.834194, 13.647943, 7.061503], [-1.834321, 15.730115, 9.01498], [0.021108, 14.692647, 9.430077], [-1.834034, 15.719341, 11.138611], [0.020994, 14.677695, 11.54992], [-1.836232, 13.607524, 13.49726], [1.875955, 13.648005, 7.061485], [1.876043, 15.730038, 9.014967], [3.731607, 14.692959, 9.42962], [1.876824, 15.719173, 11.138569], [3.731471, 14.677632, 11.549552], [1.873616, 13.607024, 13.497024], [0.020617, 10.507275, 7.046104], [0.0207, 12.585637, 9.011541], [1.875808, 11.546757, 9.416914], [0.020423, 12.56427, 11.133528], [1.876332, 11.521805, 11.537608], [0.024975, 10.444395, 13.490296], [3.731006, 10.507655, 7.045694], [3.731169, 12.58579, 9.011165], [-1.834726, 11.54658, 9.416905], [3.731005, 12.56507, 11.132803], [-1.834449, 11.521717, 11.53757], [3.735756, 10.445656, 13.484848], [5.586489, 7.351886, 7.02634], [5.586943, 9.438411, 8.989363], [0.021356, 8.395119, 9.392402], [5.587989, 9.415144, 11.108809], [0.020926, 8.371363, 11.510572], [5.58125, 7.300359, 13.441449], [1.876037, 7.351921, 7.026262], [1.876042, 9.4385, 8.98932], [3.731633, 8.396836, 9.392124], [1.875788, 9.41538, 11.108833], [3.731159, 8.372156, 11.510102], [1.87058, 7.300833, 13.442197], [0.020005, 4.185436, 7.022208], [0.019989, 6.283122, 8.971051], [1.875159, 5.241947, 9.378556], [0.019304, 6.263399, 11.088315], [1.875707, 5.22767, 11.499458], [0.026012, 4.175355, 13.460048], [3.730382, 4.185644, 7.021765], [3.730358, 6.283852, 8.970497], [5.584845, 5.241748, 9.378495], [3.729811, 6.265522, 11.087216], [5.585097, 5.227426, 11.499237], [3.736435, 4.176862, 13.454192], [1.876085, 1.026287, 7.03792], [1.876016, 3.129098, 8.973872], [3.73165, 2.088899, 9.391191], [1.875899, 3.121797, 11.092267], [3.731222, 2.085398, 11.510319], [1.871107, 1.047255, 13.45756], [5.586368, 1.026276, 7.03797], [5.586744, 3.128965, 8.973862], [0.021404, 2.087565, 9.391188], [5.588131, 3.121472, 11.092201], [0.021032, 2.084519, 11.510415], [5.580773, 1.047874, 13.457341], [3.73059, 16.781545, 7.057509], [0.020045, -0.023813, 8.996524], [-1.835226, 17.837835, 9.416404], [0.019362, -0.030494, 11.117615], [-1.8348, 17.83318, 11.537332], [3.734334, 16.784507, 13.507397], [0.020133, 16.781367, 7.057501], [3.730425, -0.023198, 8.996264], [1.874623, 17.837725, 9.416356], [3.729865, -0.029074, 11.116957], [1.874867, 17.833066, 11.537235], [0.024362, 16.784411, 13.503935], [-1.59058, 13.442691, 17.948843], [0.264443, 13.491246, 19.286829], [-1.645017, 11.521778, 16.704603], [0.266539, 15.32654, 18.02235], [2.167928, 11.518698, 16.714179], [0.265273, 9.608124, 19.431106], [2.120018, 13.441128, 17.951761], [2.111563, 9.684152, 18.093922], [3.982208, 9.796178, 19.396769], [2.079046, 7.771328, 16.845077], [3.975674, 11.557134, 18.02643], [-1.525914, 7.772901, 16.82948], [3.982647, 5.782833, 19.429227], [-1.574045, 9.685539, 18.081315], [5.841586, 5.871064, 18.102096], [0.263436, 5.964406, 19.451972], [5.773597, 3.993862, 16.781991], [0.270394, 7.778042, 18.149073], [2.164304, 3.994376, 16.799453], [0.263413, 2.011737, 19.418553], [2.114662, 5.870791, 18.118608], [2.117514, 2.09949, 18.087059], [3.981905, 2.171948, 19.404475], [2.077708, 0.200242, 16.8098], [3.975755, 3.986127, 18.106936], [5.893705, 0.197633, 16.797017], [0.271304, 17.092591, 19.38734], [5.83771, 2.098574, 18.071852], [2.133625, 17.198604, 18.071181], [3.977519, 17.277164, 19.412388], [2.068914, 15.359628, 16.703897], [0.270194, 0.198743, 18.116901], [-1.538559, 15.363136, 16.707509], [3.976359, 13.395583, 19.286328], [-1.59462, 17.200377, 18.079335]]}}, "notes_on_the_results": {"warnings": ["One barrier is too near zero for this method to settle the type of alignment."]}, "run_times": ["relaxation in r²SCAN+rVV10, in our DFT code (107 atoms): 170 s on 16 vCPUs (Intel Xeon).", "single point in r²SCAN+rVV10, in our DFT code, 3 runs (35 to 107 atoms): 45 to 93 s each on 16 vCPUs (AMD EPYC, Intel Xeon)."]}